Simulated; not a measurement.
{"formula": "FePd8", "space_group": "I4/mmm", "property": "plasma frequency and Fermi velocity", "method": {"name": "r²SCAN", "program": "The DFT code and BoltzTraP2 26.3.1", "known_error": "In our tests on 28 metals, its plasma frequencies missed the measured ones by 13% in the median and were mostly too high, most of all in the magnets Fe and FeSn, at 1.7 and 2.6 times the measured."}, "notes": ["BoltzTraP2 interpolated the bands from 357 irreducible k-points. The sums over the Fermi surface are at 300 K, without spin–orbit coupling. The plasma frequency is Drude's, unscreened. All electrons are taken to have one mean free path λ, which isn't calculated. Correlations that make electrons heavier are left out.", "These are the figures of the magnetic order that is given, and can change much with that order.", "The remaining notes are on the crystal's structure and ground state.", "r²SCAN can give a metal moments that are too large, or that the real one lacks, and can choose the wrong order."], "structure": {"cell": {"a": 8.248, "c": 3.885}, "sites": [["Fe", "2a", 0, 0, 0], ["Pd", "8h", 0.337, 0.337, 0], ["Pd", "8i", 0.3293, 0, 0]], "relaxed_in": "r²SCAN", "starting_structure": "a calculated one from the Open Quantum Materials Database"}, "values": {"plasma_frequency_eV": 5.66, "rms_fermi_velocity_1e5_m_per_s": 4.88, "resistivity_times_mean_free_path_1e-16_ohm_m2": 9.53, "lowest_plasma_frequency_eV": 5.66, "highest_plasma_frequency_eV": 5.68, "resistivity_times_mean_free_path_along_best_axis_1e-16_ohm_m2": 9.31, "resistivity_times_mean_free_path_along_worst_axis_1e-16_ohm_m2": 9.64, "spin_polarisation_of_current_percent": 32}, "ground_state": {"method": "r²SCAN", "program": "dft", "energy_above_hull_meV_per_atom": 0, "magnetic_order": "ferromagnetic"}, "notes_on_the_results": {"notes": ["The plasma frequency is 5.66 eV in the ab plane and 5.68 along c, with a root mean square of 5.66.", "The resistivity times λ is 9.64 × 10⁻¹⁶ Ω m² in the ab plane and 9.31 along c, with a harmonic mean of 9.53.", "The mean plasma frequency is 4.60 eV for the majority spin and 3.31 eV for the minority spin, which add in squares. In these sums the two spins have 0.14 and 0.62 states per eV and atom, with root-mean-square velocities of 9.31 and 3.15 × 10⁵ m/s. With one relaxation time, the current's spin polarisation is 32%, in favour of the majority spin."]}, "run_times": {"this_property": ["r²SCAN single point with band energies, 5 runs (9 atoms, 648 k-points, spin-polarised): from 15 s (bands at 78 k-points) to 30 s (bands at 320 k-points) on 16 vCPUs (AMD EPYC), summing to 2.0 min.", "BoltzTraP2, band interpolation and Boltzmann transport, 3 runs (9 atoms, 15 bands): from 32 s (78 irreducible k-points) to 39 s (357 irreducible k-points) on 4 vCPUs (AMD EPYC), summing to 1.7 min.", "Together these used 38 vCPU-minutes."]}}